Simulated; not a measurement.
{"formula": "VNi12In3", "space_group": "P4/mmm", "property": "magnetic ground state among collinear orders", "method": {"name": "r²SCAN", "program": "dft", "known_error": "On metals of V to Ni other than oxides and halides in our tests, it told rightly whether a magnet has a net moment or is an antiferromagnet in 82 of 96, made strong magnets' net moments 14% too large on average, and gave moments to 13 of 22 that have no magnetic order. Its competing phases and elements may have used any of our builds. Put on one zero, their energies agreed within 0.13 meV per atom in nine of ten, but about one magnetic run in fifty ended in another state."}, "notes": ["The moments are spins alone, and a site's is that within a sphere whose radius is about 0.4 of its atom's shortest bond.", "A label such as Ni1 counts that element's sites, in the structure's order.", "Moments that are too large can reverse the polarisation's sign, as they do in iron.", "In our tests r²SCAN made most magnetic metals' net moments too large, a few by over half. A weak moment can be several times too large, and even a large one may not be real."], "caution": "Some of these results are doubtful; see the notes after them.", "structure": {"cell": {"a": 3.654, "c": 14.571}, "sites": [["V", "1a", 0, 0, 0], ["Ni", "1c", 0.5, 0.5, 0], ["Ni", "1d", 0.5, 0.5, 0.5], ["Ni", "2h", 0.5, 0.5, 0.2427], ["Ni", "4i", 0, 0.5, 0.1119], ["Ni", "4i", 0, 0.5, 0.3717], ["In", "1b", 0, 0, 0.5], ["In", "2g", 0, 0, 0.2434]], "relaxed_in": "r²SCAN", "starting_structure": "a calculated one from the Alexandria database"}, "values": {"magnetic_order": "ferromagnetic", "kind_of_order_is_decided_in_this_method": false, "net_moment_μB_per_formula_unit": 1.78, "magnetisation_T": 0.11, "site_moments_μB": {"V": -0.08, "Ni1": 0.07, "Ni2": 0.4, "Ni3": 0.14, "Ni5": 0.34}, "spin_polarisation_at_fermi_level_percent": -62, "list_of_orders": [{"order": "parallel spins", "energy_meV_per_magnetic_atom": 0}, {"order": "spins opposed in none of the Ni2–Ni2 pairs at 3.65 Å and all of the Ni5–Ni5 pairs at 10.83 Å", "energy_meV_per_magnetic_atom": 0.6}, {"order": "spins opposed in half of the Ni2–Ni2 pairs at 3.65 Å and none of the Ni5–Ni5 pairs at 10.83 Å (0.2 μB on only 3/5 of the Ni)", "energy_meV_per_magnetic_atom": 18.9}]}, "ground_state": {"method": "r²SCAN", "program": "dft", "energy_above_hull_meV_per_atom": 39}, "notes_on_the_results": {"notes": ["By their coarse meshes of k-points, the list's energies can be several meV off.", "The polarisation is averaged over about 0.1 eV, and is negative since it favours the minority spin.", "The magnetic order is undecided, since the lowest states are too close to rank with confidence. One of them has opposed spins and no net moment, and the values are for another. DFT often gives a metal weak moments that the real one lacks, so this one's may not be real.", "This is the lowest state found from 16 collinear starts. The list's distances and energies, per magnetic atom, are from rougher runs with fewer k-points, on the structure relaxed from parallel spins. With the full k-points, and relaxed only where that promised a gain, the best other state lies 0.8 meV per magnetic atom higher. The list leaves out the state without moments, which lies at +21. The atoms that count as magnetic here are 5/12 of the Ni."]}}